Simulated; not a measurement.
{"subject": "Diffusion of Mg along the coincidence interface of Ir(111) with Ta-terminated WC-type TaN(0001)", "series": ["Solutes and the host's own atoms diffusing along the coincidence interface of Ir(111) with Ta-terminated WC-type TaN(0001), in which the moving element changes", "Diffusion of Mg along interfaces of Ir (fcc), in which the liner or cap changes"], "method": "Plane-wave PAW r²SCAN, at a cutoff of 570 eV, with no spin–orbit coupling, zero-point energy, tunnelling or entropy. The periodic cell has 187 sites and one defect, 10.9 Å from its images. Its size is fixed, as are the atoms at its second interface, 13.4 Å away through the Ir and 10.9 Å on the other side. The perfect crystal's cell has 108 sites, and meshes that are about as dense. A learned potential proposed the defect's forms and the hops between them, some of several atoms at once, from 4.5 Å into the Ir, where heights are negative, to 1.0 Å beyond the interface. The guest wasn't tried on the sites of the TaN or inside that, where it may lie lower. An optimiser of ours then relaxed on r²SCAN's forces the forms that might be lowest, and the forms and saddles of the lowest routes, aiming at 0.03 eV/Å, on 4 k-points and with a Gaussian smearing of 0.25 eV. Those runs had no spin. It passed by those of the host's hops that the potential, corrected by the case's DFT results, put about 0.3 eV or more under their route's top. Hops in which atoms pass from site to site in a ring round the cell were left out. Each relaxed hop was traced from end to end, in steps that move no atom by more than about 1 Å, so a short one may have no points but its ends and its top. No frequencies were calculated. Each energy is a single point on 25 k-points, with a search for lower electronic states, extrapolated from a smearing of 0.15 eV. There the program solves a few k-points and interpolates to the rest, and the search's trials take a coarser mesh. The other methods are such single points on r²SCAN's deciding structures, on 25 k-points, scaled to their own volume of Ir: PBEsol (480 eV, lengths × 0.9959) and RPBE (480 eV, lengths × 1.011). Lengths, charges and moments are r²SCAN's. A route is a chain of hops that carries Mg on without end, at least partly along the named direction, and its migration barrier is its highest point over that defect's lowest form. A guest and its vacancy or extra atom travel together, within about half the cell's width, so routes on which they part are left out. Each activation energy counts from the lowest state in its own cell, so where the interface binds the mover it can have a higher one than the crystal and still carry more. An activation energy adds the cost of forming that defect from the lowest state of Mg in the same cell, with the host's atoms taken from or given to the perfect crystal.", "known_errors": "In random cases without a gap, a second search, twice as hard and on another potential, changed the easiest direction's value by 0.03 eV on average (2% of the mean value), and by over 0.1 eV in 4 of 32, and the other direction's by 0.02 eV on average (1% of the mean value), and by over 0.1 eV in 3 of 32. In tests, mostly of metals' grain boundaries, a new search in a cell of about twice the area changed the easiest direction's value by 0.15 eV on average (8% of the mean value), and by over 0.1 eV in 7 of 12, and the other direction's by 0.13 eV on average (6% of the mean value), and by over 0.1 eV in 3 of 11. One ordered boundary or interface at 0 K isn't a real one, which is more disordered and has many routes.", "lab_check": "This sort missed its lab check, of activation energies along wires' interfaces. Differences between liners or caps were off by 0.39 eV, or 128% of their measured size. Real liners and caps are often amorphous, and ours are crystals.", "clean_interface": {"method": "r²SCAN", "surface_cells_of_wire_and_partner": [16, 13], "angle_between_their_shortest_lattice_vectors_deg": 13.9, "wire_strain_percent": 0, "partner_principal_strains_percent": [2.7, 2.7], "wire_thickness_A": 13.4, "partner_thickness_A": 10.9, "wire_atoms_in_a_full_layer": 16, "wire_atoms_added_at_the_interface": 0, "wires_outer_layers": [{"atoms": 16, "spacing_from_the_partners_first_layer_A": 2.27}], "pairs_across_the_interface": {"Ir-N": {"shortest_A": 3.61}, "Ir-Ta": {"shortest_A": 2.5, "within_3.73_A": {"pairs_per_nm2": 52.7, "mean_A": 3.01}}}, "work_of_separation_J_m2": 6.1, "work_of_parting_one_layer_within_the_wire_J_m2": 3.76, "found_by": "learned potentials' searches over translations and the number of the wire's atoms, with the lowest forms relaxed in r²SCAN. The orientation and termination were chosen, and the interface was kept sharp."}, "in_the_perfect_crystal": [{"defect": "Mg on a site", "searched": {"PET-MAD": {"starts": 5, "forms": 1}, "r²SCAN": {"forms": 1}}, "forms": [{"form": "A", "Mg": {"neighbours_A": {"Ir": [2.73, 2.73, 2.73, 2.73, 2.73, 2.73, 2.73, 2.73, 2.73, 2.73, 2.73, 2.73]}, "next_atom_beyond_those_A": 3.82, "Voronoi_volume_A3": 14.4, "from_the_nearest_Ir_site_A": 0.0, "Bader_charge_e": 1.64}, "over_the_lowest_form_eV": {"r²SCAN": 0.0}}], "lowest_form_over_the_lowest_state_of_Mg_here_eV": {"r²SCAN": 0.0, "PBEsol": 0.0, "RPBE": 0.0}}, {"defect": "Mg in place of Ir, with one Ir vacancy", "searched": {"PET-MAD": {"starts": 20, "forms": 5, "paths": 14}, "r²SCAN": {"forms": 4, "paths": 2, "further_tops_looked_at": 1}}, "forms": [{"form": "A", "Mg": {"neighbours_A": {"Ir": [2.72, 2.72, 2.72, 2.72, 2.73, 2.73, 2.75, 2.75, 2.75, 2.75, 2.75, 2.79]}, "next_atom_beyond_those_A": 3.79, "Voronoi_volume_A3": 14.5, "from_the_nearest_Ir_site_A": 0.04, "Bader_charge_e": 1.65}, "emptiest_Ir_site_before_it_was_emptied": {"neighbours_A": {"Ir": [2.72, 2.72, 2.72, 2.72, 2.72, 2.72, 2.72, 2.72, 2.72, 2.72, 2.72, 2.72]}, "next_atom_beyond_those_A": 3.84, "Voronoi_volume_A3": 14.2}, "nearest_atom_to_that_site_now_A": 2.64, "Mg_to_that_A": 5.39, "over_the_lowest_form_eV": {"r²SCAN": 0.0}}, {"form": "B", "Mg": {"neighbours_A": {"Ir": [2.73, 2.73, 2.73, 2.73, 2.73, 2.73, 2.73, 2.73, 2.73, 2.73, 2.73, 2.73]}, "next_atom_beyond_those_A": 3.82, "Voronoi_volume_A3": 14.4, "from_the_nearest_Ir_site_A": 0.01, "Bader_charge_e": 1.64}, "emptiest_Ir_site_before_it_was_emptied": {"neighbours_A": {"Ir": [2.72, 2.72, 2.72, 2.72, 2.72, 2.72, 2.72, 2.72, 2.72, 2.72, 2.72, 2.72]}, "next_atom_beyond_those_A": 3.84, "Voronoi_volume_A3": 14.2}, "nearest_atom_to_that_site_now_A": 2.67, "Mg_to_that_A": 7.19, "over_the_lowest_form_eV": {"r²SCAN": 0.03}}, {"form": "C", "Mg": {"neighbours_A": {"Ir": [2.72, 2.72, 2.73, 2.73, 2.73, 2.73, 2.73, 2.73, 2.73, 2.73, 2.75, 2.75]}, "next_atom_beyond_those_A": 3.82, "Voronoi_volume_A3": 14.4, "from_the_nearest_Ir_site_A": 0.01, "Bader_charge_e": 1.64}, "emptiest_Ir_site_before_it_was_emptied": {"neighbours_A": {"Ir": [2.72, 2.72, 2.72, 2.72, 2.72, 2.72, 2.72, 2.72, 2.72, 2.72, 2.72, 2.72]}, "next_atom_beyond_those_A": 3.84, "Voronoi_volume_A3": 14.2}, "nearest_atom_to_that_site_now_A": 2.67, "Mg_to_that_A": 4.7, "over_the_lowest_form_eV": {"r²SCAN": 0.13}}, {"form": "D", "Mg": {"neighbours_A": {"Ir": [2.68, 2.68, 2.68, 2.68, 2.72, 2.72, 2.8, 2.8, 2.8, 2.8, 2.87]}, "next_atom_beyond_those_A": 3.67, "Voronoi_volume_A3": 16.0, "from_the_nearest_Ir_site_A": 0.16, "Bader_charge_e": 1.64}, "emptiest_Ir_site_before_it_was_emptied": {"neighbours_A": {"Ir": [2.72, 2.72, 2.72, 2.72, 2.72, 2.72, 2.72, 2.72, 2.72, 2.72, 2.72, 2.72]}, "next_atom_beyond_those_A": 3.84, "Voronoi_volume_A3": 14.2}, "nearest_atom_to_that_site_now_A": 2.56, "Mg_to_that_A": 2.56, "over_the_lowest_form_eV": {"r²SCAN": 0.13}}], "lowest_form_over_the_lowest_state_of_Mg_here_eV": {"r²SCAN": 1.59, "PBEsol": 1.84, "RPBE": 1.51}, "main_hops": [{"hop": 1, "between_forms": ["D", "D"], "atoms_that_move_A": [["Mg", 2.4]], "Mg_at_the_top": {"neighbours_A": {"Ir": [2.48, 2.48, 2.48, 2.48]}, "next_atom_beyond_those_A": 2.98, "Voronoi_volume_A3": 17.9, "Bader_charge_e": 1.63}, "top_over_its_two_ends_eV": {"r²SCAN": [0.8, 0.8]}, "top_over_the_lowest_form_eV": {"r²SCAN": 0.93}}, {"hop": 2, "between_forms": ["D", "C"], "atoms_that_move_A": [["Ir", 2.63]], "Ir_at_the_top": {"neighbours_A": {"Ir": [2.47, 2.48, 2.49, 2.51, 2.85, 2.92, 2.94, 2.97]}, "next_atom_beyond_those_A": 3.45, "Voronoi_volume_A3": 17.7, "Bader_charge_e": 0.06}, "top_over_its_two_ends_eV": {"r²SCAN": [2.53, 2.53]}, "top_over_the_lowest_form_eV": {"r²SCAN": 2.66}}], "lowest_route_in_any_direction": {"hops_in_a_repeat": 7, "repeat_A": 2.72, "highest_hop": 2, "migration_barrier_eV": {"r²SCAN": 2.66, "PBEsol": 2.75, "RPBE": 2.46}}}, {"defect": "Mg as an interstitial, or on a site beside an interstitial Ir atom", "not_calculated": "The learned potential put this defect's forms, and any routes that it found, over 1 eV above another's."}], "at_the_interface": [{"defect": "Mg on a site", "searched": {"PET-MAD": {"starts": 28, "forms": 12}, "r²SCAN": {"forms": 5}}, "forms": [{"form": "A", "Mg": {"height_A": -3.34, "neighbours_A": {"Ir": [2.68, 2.69, 2.73, 2.73, 2.74, 2.75, 2.75, 2.78, 2.79, 2.8, 2.81, 2.86]}, "next_atom_beyond_those_A": 3.71, "Voronoi_volume_A3": 14.8, "from_the_nearest_Ir_site_A": 0.09, "Bader_charge_e": 1.64}, "over_the_lowest_form_eV": {"r²SCAN": 0.0}}, {"form": "B", "Mg": {"height_A": -3.27, "neighbours_A": {"Ir": [2.73, 2.73, 2.75, 2.75, 2.75, 2.75, 2.79, 2.8, 2.81, 2.81, 2.82, 2.82]}, "next_atom_beyond_those_A": 3.72, "Voronoi_volume_A3": 15.1, "from_the_nearest_Ir_site_A": 0.1, "Bader_charge_e": 1.64}, "over_the_lowest_form_eV": {"r²SCAN": 0.08}}], "lowest_form_over_the_lowest_state_of_Mg_here_eV": {"r²SCAN": 0.0, "PBEsol": 0.0, "RPBE": 0.0}}, {"defect": "Mg in place of Ir, with one Ir vacancy", "searched": {"PET-MAD": {"starts": 292, "forms": 276, "paths": 817}, "r²SCAN": {"forms": 48, "paths": 21, "further_tops_looked_at": 14}}, "forms": [{"form": "A", "Mg": {"height_A": -3.33, "neighbours_A": {"Ir": [2.69, 2.69, 2.73, 2.74, 2.74, 2.76, 2.77, 2.79, 2.79, 2.79, 2.81, 2.84]}, "next_atom_beyond_those_A": 3.72, "Voronoi_volume_A3": 14.9, "from_the_nearest_Ir_site_A": 0.11, "Bader_charge_e": 1.64}, "emptiest_Ir_site_before_it_was_emptied": {"height_A": -1.29, "neighbours_A": {"Ta": [2.5], "Ir": [2.66, 2.66, 2.66, 2.69, 2.69, 2.7, 2.71, 2.74, 2.76]}, "next_atom_beyond_those_A": 3.48, "Voronoi_volume_A3": 14.7}, "nearest_atom_to_that_site_now_A": 2.3, "Mg_to_that_A": 5.89, "over_the_lowest_form_eV": {"r²SCAN": 0.0}}, {"form": "B", "Mg": {"height_A": -3.26, "neighbours_A": {"Ir": [2.73, 2.74, 2.74, 2.75, 2.76, 2.77, 2.79, 2.79, 2.8, 2.81, 2.83, 2.83]}, "next_atom_beyond_those_A": 3.72, "Voronoi_volume_A3": 15.2, "from_the_nearest_Ir_site_A": 0.13, "Bader_charge_e": 1.64}, "emptiest_Ir_site_before_it_was_emptied": {"height_A": -1.29, "neighbours_A": {"Ta": [2.5], "Ir": [2.66, 2.66, 2.66, 2.69, 2.69, 2.7, 2.71, 2.74, 2.76]}, "next_atom_beyond_those_A": 3.48, "Voronoi_volume_A3": 14.7}, "nearest_atom_to_that_site_now_A": 2.29, "Mg_to_that_A": 6.41, "over_the_lowest_form_eV": {"r²SCAN": 0.08}}, {"form": "C", "Mg": {"height_A": -3.41, "neighbours_A": {"Ir": [2.58, 2.7, 2.7, 2.73, 2.73, 2.75, 2.76, 2.76, 2.79, 2.81, 2.89]}, "next_atom_beyond_those_A": 3.74, "Voronoi_volume_A3": 15.6, "from_the_nearest_Ir_site_A": 0.04, "Bader_charge_e": 1.63}, "emptiest_Ir_site_before_it_was_emptied": {"height_A": -3.46, "neighbours_A": {"Ir": [2.66, 2.66, 2.7, 2.7, 2.7, 2.71, 2.71, 2.71, 2.74, 2.74, 2.75, 2.77]}, "next_atom_beyond_those_A": 3.79, "Voronoi_volume_A3": 14.1}, "nearest_atom_to_that_site_now_A": 2.51, "Mg_to_that_A": 2.76, "over_the_lowest_form_eV": {"r²SCAN": 0.45}}, {"form": "D", "Mg": {"height_A": -3.5, "neighbours_A": {"Ir": [2.58, 2.65, 2.67, 2.68, 2.73, 2.74, 2.75, 2.78, 2.78, 2.78, 2.8]}, "next_atom_beyond_those_A": 3.73, "Voronoi_volume_A3": 15.2, "from_the_nearest_Ir_site_A": 0.15, "Bader_charge_e": 1.63}, "emptiest_Ir_site_before_it_was_emptied": {"height_A": -3.41, "neighbours_A": {"Ir": [2.66, 2.69, 2.7, 2.7, 2.7, 2.7, 2.72, 2.73, 2.75, 2.76, 2.76, 2.82]}, "next_atom_beyond_those_A": 3.78, "Voronoi_volume_A3": 14.3}, "nearest_atom_to_that_site_now_A": 2.44, "Mg_to_that_A": 2.62, "over_the_lowest_form_eV": {"r²SCAN": 0.74}}, {"form": "E", "Mg": {"height_A": -3.28, "neighbours_A": {"Ir": [2.71, 2.72, 2.74, 2.76, 2.79, 2.8, 2.8, 2.81, 2.82, 2.88, 2.96]}, "next_atom_beyond_those_A": 3.72, "Voronoi_volume_A3": 16.9, "from_the_nearest_Ir_site_A": 0.2, "Bader_charge_e": 1.64}, "emptiest_Ir_site_before_it_was_emptied": {"height_A": -3.37, "neighbours_A": {"Ir": [2.68, 2.7, 2.72, 2.72, 2.72, 2.72, 2.73, 2.73, 2.75, 2.77, 2.79, 2.86]}, "next_atom_beyond_those_A": 3.81, "Voronoi_volume_A3": 14.6}, "nearest_atom_to_that_site_now_A": 2.54, "Mg_to_that_A": 2.54, "over_the_lowest_form_eV": {"r²SCAN": 0.77}}, {"form": "F", "Mg": {"height_A": -3.26, "neighbours_A": {"Ir": [2.69, 2.71, 2.72, 2.74, 2.75, 2.76, 2.79, 2.81, 2.81, 2.82, 2.82, 2.9]}, "next_atom_beyond_those_A": 3.77, "Voronoi_volume_A3": 15.1, "from_the_nearest_Ir_site_A": 0.12, "Bader_charge_e": 1.64}, "emptiest_Ir_site_before_it_was_emptied": {"height_A": -1.1, "neighbours_A": {"Ta": [2.61, 2.84, 3.19], "Ir": [2.63, 2.66, 2.74, 2.75, 2.75, 2.76, 2.77, 2.82, 2.82]}, "next_atom_beyond_those_A": 3.72, "Voronoi_volume_A3": 15.0}, "nearest_atom_to_that_site_now_A": 2.35, "Mg_to_that_A": 3.88, "over_the_lowest_form_eV": {"r²SCAN": 0.83}}], "lowest_form_over_the_lowest_state_of_Mg_here_eV": {"r²SCAN": 1.15, "PBEsol": 1.29, "RPBE": 1.11}, "main_hops": [{"hop": 1, "between_forms": ["C", "D"], "atoms_that_move_A": [["Mg", 2.62]], "Mg_at_the_top": {"height_A": -3.44, "neighbours_A": {"Ir": [2.44, 2.45, 2.5, 2.51]}, "next_atom_beyond_those_A": 2.94, "Voronoi_volume_A3": 18.0, "Bader_charge_e": 1.62}, "top_over_its_two_ends_eV": {"r²SCAN": [1.31, 1.02]}, "top_over_the_lowest_form_eV": {"r²SCAN": 1.76}}, {"hop": 2, "between_forms": ["one that isn't listed", "one that isn't listed"], "atoms_that_move_A": [["Ir", 2.65]], "Ir_at_the_top": {"height_A": -2.19, "neighbours_A": {"Ir": [2.52, 2.52, 2.57, 2.58, 2.74, 2.81, 2.86, 3.05]}, "next_atom_beyond_those_A": 3.37, "Voronoi_volume_A3": 17.8, "Bader_charge_e": -0.07}, "top_over_the_lowest_form_eV": {"r²SCAN": 2.32}}, {"hop": 3, "between_forms": ["one that isn't listed", "one that isn't listed"], "atoms_that_move_A": [["Ir", 2.47]], "Ir_at_the_top": {"height_A": -2.35, "neighbours_A": {"Ir": [2.5, 2.53, 2.61, 2.75, 2.79, 3.03, 3.13], "Mg": [2.59]}, "next_atom_beyond_those_A": 3.31, "Voronoi_volume_A3": 17.6, "Bader_charge_e": -0.26}, "top_over_the_lowest_form_eV": {"r²SCAN": 2.36}}, {"hop": 4, "between_forms": ["F", "E"], "atoms_that_move_A": [["Ir", 2.67]], "Ir_at_the_top": {"height_A": -2.25, "neighbours_A": {"Ir": [2.5, 2.5, 2.59, 2.63, 2.75, 2.81, 2.82], "Mg": [2.96]}, "next_atom_beyond_those_A": 3.45, "Voronoi_volume_A3": 17.7, "Bader_charge_e": -0.13}, "top_over_its_two_ends_eV": {"r²SCAN": [1.53, 1.59]}, "top_over_the_lowest_form_eV": {"r²SCAN": 2.36}}, {"hop": 5, "between_forms": ["one that isn't listed", "one that isn't listed"], "atoms_that_move_A": [["Ir", 2.64]], "Ir_at_the_top": {"height_A": -2.27, "neighbours_A": {"Ir": [2.53, 2.54, 2.56, 2.56, 2.72, 2.83, 2.93], "Mg": [2.81]}, "next_atom_beyond_those_A": 3.44, "Voronoi_volume_A3": 17.6, "Bader_charge_e": -0.17}, "top_over_the_lowest_form_eV": {"r²SCAN": 2.38}}], "lowest_route_along_[-101]": {"hops_in_a_repeat": 57, "repeat_A": {"[-101]": 10.87, "[1-21]": 0.0}, "highest_hop": 5, "migration_barrier_eV": {"r²SCAN": 2.38, "PBEsol": 2.51, "RPBE": 2.17}}, "lowest_route_along_[1-21]": {"hops_in_a_repeat": 57, "repeat_A": {"[-101]": 5.44, "[1-21]": 9.42}, "highest_hop": 5, "migration_barrier_eV": {"r²SCAN": 2.38, "PBEsol": 2.51, "RPBE": 2.17}}}, {"defect": "Mg as an interstitial, or on a site beside an interstitial Ir atom", "not_calculated": "The learned potential put this defect's forms, and any routes that it found, over 1 eV above another's."}], "result": {"in the perfect crystal": {"carried_in_r²SCAN_by": "Mg in place of Ir, with one Ir vacancy", "activation_energy_eV": {"r²SCAN": 4.26, "PBEsol": 4.59, "RPBE": 3.97}}, "along [-101]": {"carried_in_r²SCAN_by": "Mg in place of Ir, with one Ir vacancy", "activation_energy_eV": {"r²SCAN": 3.54, "PBEsol": 3.8, "RPBE": 3.28}}, "along [1-21]": {"carried_in_r²SCAN_by": "Mg in place of Ir, with one Ir vacancy", "activation_energy_eV": {"r²SCAN": 3.54, "PBEsol": 3.8, "RPBE": 3.28}}, "segregation_energy_eV_negative_if_bound": {"r²SCAN": -0.19, "PBEsol": -0.2, "RPBE": -0.2}, "easiest_top_over_the_lowest_state_in_the_perfect_crystal_eV": {"r²SCAN": 3.34, "PBEsol": 3.59, "RPBE": 3.08}, "easiest_direction_less_the_perfect_crystal_eV": {"r²SCAN": -0.72, "PBEsol": -0.79, "RPBE": -0.69}, "agreement": "The methods agree on the sign. In r²SCAN, PBEsol and RPBE the activation energy is lower along the interface. They span 0.10 eV, or 13% of the largest.", "with_the_segregation_energy_counted": {"about": "That difference plus the segregation energy is the change in the activation energy of the flux of Mg, while it's dilute and in equilibrium with the perfect crystal. A strongly bound one soon fills its sites, and then gains less.", "easiest_direction_less_the_perfect_crystal_eV": {"r²SCAN": -0.92, "PBEsol": -1.0, "RPBE": -0.89}, "agreement": "The methods agree on the sign. In r²SCAN, PBEsol and RPBE that flux has a lower activation energy along the interface. They span 0.11 eV, or 11% of the largest."}, "log10_rates": {"about": "The common logarithm of (kT/h) exp(−E/kT), per second, with that activation energy as E. The prefactor is assumed, and entropies and correlation are left out, so it may be off by a few powers of ten.", "at_100_C": {"easiest direction": {"r²SCAN": -34.9, "PBEsol": -38.4, "RPBE": -31.4, "spread": 7.0}, "perfect crystal": {"r²SCAN": -44.6, "PBEsol": -49.1, "RPBE": -40.7, "spread": 8.4}}, "at_400_C": {"easiest direction": {"r²SCAN": -13.4, "PBEsol": -15.3, "RPBE": -11.4, "spread": 3.9}, "perfect crystal": {"r²SCAN": -18.7, "PBEsol": -21.2, "RPBE": -16.6, "spread": 4.6}}}}, "structures": {"of": "Mg in place of Ir, with one Ir vacancy, at the interface, relaxed in r²SCAN", "cell_A": [[10.8748, 0.0, 0.0], [-5.4374, 9.4178, 0.0], [-5.4374, 3.1393, 24.319]], "interface_at_z_A": 12.16, "symbols": "N N N N N N N N N N N N N Ta Ta Ta Ta Ta Ta Ta Ta Ta Ta Ta Ta Ta Ir Ir Ir Ir Ir Ir Ir Ir Ir Ir Ir Ir Ir Ir Ir Ir Ta Ta Ta Ta Ta Ta Ta Ta Ta Ta Ta Ta Ta N N N N N N N N N N N N N Ta Ta Ta Ta Ta Ta Ta Ta Ta Ta Ta Ta Ta N N N N N N N N N N N N N Ta Ta Ta Ta Ta Ta Ta Ta Ta Ta Ta Ta Ta Ir Ir Ir Ir Ir Ir Ir Ir Ir Ir Ir Ir Ir Ir Ir Ir Ir Ir Ir Ir Ir Ir Ir Ir Ir Ir Ir Ir Ir Ir Ir Ir Ir Ir Ir Ir Ir Ir Ir Ir Ir Ir Ir Ir Ir Ir Ir Ir Ir Ir Ir Ir Ir Ir Ir Ir Ir Ir Ir Ir Ir Ir Ir Ir Ir Ir Ir Ir Ir Ir Ir Ir Ir Ir Ir Ir Ir Ir Mg", "lowest_form_A": [[-4.27, 4.31, 20.46], [-6.35, 6.48, 20.42], [3.69, 3.58, 20.42], [2.5, 8.65, 20.42], [1.63, 5.77, 20.4], [0.8, 2.9, 20.42], [0.4, 10.81, 20.46], [-0.44, 7.93, 20.42], [-1.3, 5.08, 20.42], [-7.56, 11.61, 20.46], [-2.55, 10.1, 20.45], [-3.4, 7.22, 20.45], [-5.48, 9.41, 20.45], [-2.58, 3.98, 21.91], [-4.75, 5.97, 21.91], [5.28, 3.02, 21.91], [-6.69, 8.13, 21.9], [3.24, 5.23, 21.88], [-3.04, 11.8, 21.9], [-8.69, 10.31, 21.91], [1.29, 7.44, 21.88], [0.36, 4.65, 21.88], [-5.88, 11.2, 21.91], [-0.79, 9.56, 21.91], [-1.69, 6.8, 21.9], [-3.81, 8.91, 21.89], [-5.08, 3.49, 24.31], [-6.48, 5.9, 24.12], [-8.05, 8.19, 24.1], [-9.35, 10.52, 24.31], [-2.43, 3.3, 24.31], [-3.69, 5.77, 24.18], [-5.12, 8.14, 24.12], [-6.58, 10.38, 24.18], [0.36, 3.32, 24.12], [-1.06, 5.6, 24.1], [-2.48, 8.16, 24.12], [-3.82, 10.44, 24.12], [3.12, 3.53, 24.1], [1.63, 5.77, 24.04], [0.14, 8.1, 24.12], [-1.15, 10.58, 24.18], [-2.57, 3.86, 13.1], [-4.73, 5.9, 13.28], [5.33, 2.99, 13.29], [4.2, 8.08, 13.3], [3.24, 5.21, 13.33], [2.44, 2.35, 13.29], [2.2, 10.25, 13.3], [1.3, 7.42, 13.33], [0.34, 4.63, 13.3], [-0.41, 1.73, 13.3], [-0.78, 9.54, 13.28], [-1.72, 6.74, 13.27], [-3.81, 8.87, 13.29], [-4.22, 4.26, 14.68], [4.54, 6.44, 14.78], [3.72, 3.55, 14.77], [2.51, 8.61, 14.79], [1.63, 5.74, 14.79], [0.81, 2.88, 14.77], [0.42, 10.77, 14.74], [-0.44, 7.9, 14.76], [-1.33, 5.03, 14.71], [-2.1, 2.12, 14.72], [-2.54, 10.08, 14.73], [-3.4, 7.18, 14.73], [-5.46, 9.37, 14.74], [-2.55, 3.81, 16.1], [-4.65, 5.98, 16.15], [5.41, 3.07, 16.15], [-6.72, 8.16, 16.17], [3.31, 5.25, 16.18], [2.48, 2.36, 16.16], [2.07, 10.33, 16.16], [1.22, 7.43, 16.18], [0.37, 4.54, 16.16], [-5.89, 11.07, 16.16], [-0.87, 9.6, 16.16], [-1.72, 6.71, 16.15], [-3.8, 8.88, 16.15], [-4.22, 4.3, 17.58], [-6.31, 6.47, 17.6], [3.73, 3.56, 17.59], [2.48, 8.66, 17.6], [1.63, 5.75, 17.59], [0.8, 2.86, 17.59], [0.39, 10.82, 17.6], [-0.46, 7.92, 17.59], [-1.31, 5.03, 17.58], [-7.57, 11.56, 17.58], [-2.54, 10.09, 17.59], [-3.39, 7.2, 17.59], [-5.47, 9.38, 17.6], [-2.56, 3.84, 19.02], [-4.65, 6.0, 19.03], [5.4, 3.09, 19.03], [-6.73, 8.18, 19.03], [3.3, 5.27, 19.02], [-2.97, 11.79, 19.03], [-8.81, 10.36, 19.03], [1.22, 7.45, 19.02], [0.37, 4.56, 19.01], [-5.9, 11.09, 19.03], [-0.87, 9.62, 19.03], [-1.72, 6.73, 19.02], [-3.81, 8.9, 19.03], [-3.82, 8.93, 2.2], [0.28, 1.92, 2.13], [-1.12, 4.23, 2.11], [-2.51, 6.57, 2.14], [-1.05, 8.89, 2.14], [3.02, 1.82, 2.14], [1.65, 4.22, 2.1], [0.26, 6.56, 2.1], [1.65, 8.95, 2.11], [5.73, 1.85, 2.1], [4.34, 4.19, 2.11], [2.97, 6.6, 2.1], [4.36, 8.98, 2.14], [8.43, 1.9, 2.1], [7.03, 4.21, 2.11], [5.64, 6.57, 2.15], [-2.45, 8.14, 4.35], [1.62, 1.1, 4.37], [0.26, 3.47, 4.32], [-1.1, 5.81, 4.33], [0.28, 8.15, 4.33], [4.35, 1.08, 4.34], [2.98, 3.44, 4.34], [1.62, 5.8, 4.34], [2.98, 8.17, 4.35], [7.07, 1.1, 4.32], [5.7, 3.45, 4.31], [4.32, 5.8, 4.34], [-5.19, 8.16, 4.37], [-1.09, 1.12, 4.34], [-2.46, 3.46, 4.33], [-3.84, 5.8, 4.33], [-1.09, 7.39, 6.56], [-2.46, 9.74, 6.55], [1.6, 2.69, 6.57], [0.26, 5.03, 6.58], [1.61, 7.38, 6.58], [0.24, 9.75, 6.56], [4.33, 2.69, 6.53], [2.96, 5.03, 6.58], [4.33, 7.37, 6.57], [2.97, 9.74, 6.57], [7.05, 2.68, 6.52], [5.7, 5.03, 6.54], [-3.81, 7.38, 6.56], [-5.18, 9.74, 6.57], [-1.11, 2.68, 6.55], [-2.44, 5.04, 6.54], [0.24, 6.61, 8.81], [-1.12, 8.99, 8.77], [1.61, 4.28, 8.81], [2.96, 6.62, 8.8], [1.56, 8.99, 8.79], [5.7, 1.96, 8.72], [4.36, 4.32, 8.76], [5.73, 6.62, 8.78], [4.33, 8.95, 8.77], [8.38, 1.92, 8.79], [7.09, 4.28, 8.73], [-2.44, 6.62, 8.76], [-3.84, 8.95, 8.76], [0.17, 1.86, 8.78], [-1.09, 4.2, 8.78], [1.61, 5.82, 11.18], [0.17, 8.17, 11.07], [-1.18, 10.66, 11.06], [3.08, 3.6, 11.12], [4.35, 5.93, 11.08], [2.82, 8.22, 11.1], [1.49, 10.59, 10.94], [-3.7, 5.79, 10.98], [-5.17, 8.17, 11.06], [-6.67, 10.49, 11.04], [-5.11, 3.57, 10.9], [-1.07, 5.69, 11.03], [-2.46, 8.23, 11.05], [-3.91, 10.48, 11.11], [0.32, 3.41, 11.03], [2.93, 1.93, 8.83]], "top_of_the_easiest_route_A": [[-4.27, 4.31, 20.46], [-6.35, 6.48, 20.42], [3.69, 3.58, 20.42], [2.5, 8.65, 20.42], [1.63, 5.77, 20.4], [0.8, 2.9, 20.42], [0.4, 10.81, 20.46], [-0.44, 7.93, 20.42], [-1.3, 5.08, 20.42], [-7.56, 11.61, 20.46], [-2.55, 10.1, 20.45], [-3.4, 7.22, 20.45], [-5.48, 9.41, 20.45], [-2.58, 3.98, 21.91], [-4.75, 5.97, 21.91], [5.28, 3.02, 21.91], [-6.69, 8.13, 21.9], [3.24, 5.23, 21.88], [-3.04, 11.8, 21.9], [-8.69, 10.31, 21.91], [1.29, 7.44, 21.88], [0.36, 4.65, 21.88], [-5.88, 11.2, 21.91], [-0.79, 9.56, 21.91], [-1.69, 6.8, 21.9], [-3.81, 8.91, 21.89], [-5.08, 3.49, 24.31], [-6.48, 5.9, 24.12], [-8.05, 8.19, 24.1], [-9.35, 10.52, 24.31], [-2.43, 3.3, 24.31], [-3.69, 5.77, 24.18], [-5.12, 8.14, 24.12], [-6.58, 10.38, 24.18], [0.36, 3.32, 24.12], [-1.06, 5.6, 24.1], [-2.48, 8.16, 24.12], [-3.82, 10.44, 24.12], [3.12, 3.53, 24.1], [1.63, 5.77, 24.04], [0.14, 8.1, 24.12], [-1.15, 10.58, 24.18], [-2.48, 3.93, 13.26], [-4.69, 5.94, 13.29], [5.38, 3.0, 13.3], [4.22, 8.1, 13.31], [3.3, 5.24, 13.37], [2.53, 2.3, 13.34], [2.22, 10.29, 13.29], [1.32, 7.45, 13.35], [0.43, 4.57, 13.22], [-0.36, 1.66, 13.28], [-0.73, 9.56, 13.27], [-1.66, 6.77, 13.22], [-3.77, 8.86, 13.3], [-4.2, 4.3, 14.73], [4.58, 6.46, 14.79], [3.76, 3.56, 14.79], [2.53, 8.64, 14.79], [1.66, 5.75, 14.78], [0.86, 2.85, 14.77], [0.45, 10.79, 14.75], [-0.41, 7.92, 14.76], [-1.23, 5.05, 14.72], [-2.07, 2.16, 14.73], [-2.49, 10.07, 14.75], [-3.36, 7.19, 14.72], [-5.44, 9.38, 14.76], [-2.52, 3.83, 16.14], [-4.62, 5.99, 16.16], [5.44, 3.09, 16.17], [-6.7, 8.17, 16.18], [3.33, 5.26, 16.19], [2.51, 2.36, 16.18], [2.1, 10.35, 16.16], [1.25, 7.44, 16.18], [0.41, 4.55, 16.14], [-5.86, 11.08, 16.16], [-0.84, 9.6, 16.16], [-1.69, 6.72, 16.14], [-3.77, 8.88, 16.16], [-4.2, 4.3, 17.6], [-6.29, 6.48, 17.6], [3.75, 3.57, 17.6], [2.5, 8.67, 17.6], [1.65, 5.75, 17.59], [0.82, 2.86, 17.59], [0.41, 10.82, 17.6], [-0.44, 7.93, 17.59], [-1.28, 5.04, 17.58], [-7.55, 11.57, 17.59], [-2.52, 10.09, 17.6], [-3.37, 7.2, 17.59], [-5.45, 9.39, 17.6], [-2.55, 3.84, 19.03], [-4.64, 6.0, 19.03], [5.41, 3.1, 19.04], [-6.72, 8.18, 19.03], [3.31, 5.27, 19.02], [-2.96, 11.79, 19.03], [-8.8, 10.36, 19.04], [1.23, 7.46, 19.02], [0.38, 4.56, 19.01], [-5.88, 11.09, 19.03], [-0.86, 9.62, 19.03], [-1.71, 6.73, 19.02], [-3.8, 8.9, 19.03], [-3.83, 8.93, 2.21], [0.26, 1.91, 2.12], [-1.14, 4.23, 2.1], [-2.52, 6.57, 2.15], [-1.07, 8.89, 2.14], [3.01, 1.82, 2.13], [1.63, 4.21, 2.09], [0.24, 6.56, 2.09], [1.64, 8.94, 2.11], [5.71, 1.84, 2.1], [4.32, 4.19, 2.09], [2.95, 6.59, 2.08], [4.34, 8.98, 2.13], [8.4, 1.89, 2.1], [7.0, 4.21, 2.1], [5.62, 6.56, 2.14], [-2.47, 8.14, 4.35], [1.59, 1.09, 4.36], [0.22, 3.46, 4.3], [-1.12, 5.8, 4.32], [0.26, 8.14, 4.34], [4.32, 1.08, 4.34], [2.94, 3.44, 4.33], [1.59, 5.79, 4.31], [2.95, 8.14, 4.33], [7.03, 1.08, 4.32], [5.66, 3.44, 4.3], [4.28, 5.79, 4.32], [-5.22, 8.14, 4.36], [-1.13, 1.1, 4.32], [-2.5, 3.46, 4.31], [-3.87, 5.8, 4.33], [-1.1, 7.38, 6.58], [-2.5, 9.74, 6.55], [1.54, 2.68, 6.53], [0.22, 5.0, 6.54], [1.58, 7.33, 6.6], [0.2, 9.73, 6.56], [4.26, 2.7, 6.54], [2.91, 5.0, 6.6], [4.3, 7.35, 6.56], [2.91, 9.69, 6.53], [6.99, 2.67, 6.5], [5.65, 5.03, 6.52], [-3.84, 7.38, 6.55], [-5.22, 9.73, 6.55], [-1.15, 2.66, 6.5], [-2.49, 5.05, 6.51], [0.27, 6.41, 8.84], [-1.18, 9.03, 8.77], [1.0, 3.89, 9.89], [2.95, 6.6, 8.79], [1.49, 8.92, 8.78], [5.61, 1.94, 8.71], [4.33, 4.34, 8.77], [5.71, 6.64, 8.81], [4.27, 8.92, 8.76], [8.31, 1.82, 8.69], [7.02, 4.29, 8.69], [-2.46, 6.66, 8.74], [-3.89, 8.97, 8.75], [0.08, 1.84, 8.72], [-1.24, 4.2, 8.68], [1.72, 5.94, 11.24], [0.05, 8.05, 11.1], [-1.24, 10.7, 11.05], [3.12, 3.66, 11.25], [4.36, 5.98, 11.09], [2.78, 8.28, 11.15], [1.39, 10.53, 10.93], [5.73, 3.6, 10.88], [-3.59, 5.82, 11.03], [-5.19, 8.24, 11.06], [-6.73, 10.5, 11.0], [-2.55, 3.34, 10.84], [-0.91, 5.42, 11.09], [-2.55, 8.39, 11.03], [-4.01, 10.69, 11.12], [2.83, 2.04, 8.82]]}, "run_times": ["search for forms and paths on the learned potential PET-MAD, 15 runs (107 to 187 atoms): 2 to 2,163 s each on 8 vCPUs (AMD EPYC, Intel Xeon).", "search for forms and paths on the learned potential PET-MAD, 2 runs (186 to 188 atoms): 4,872 to 6,540 s each on 16 vCPUs (AMD EPYC).", "force constants on the learned potential PET-MAD, from which DFT's optimiser starts, 25 runs (186 to 187 atoms): 63 to 427 s each on 8 vCPUs (AMD EPYC, Intel Xeon).", "r²SCAN relaxations of forms, paths and saddles in the DFT code, 26 runs (186 to 187 atoms): 21 to 156 s each on one H100.", "r²SCAN single point, with a search for lower electronic states, in the DFT code, 20 runs (107 to 187 atoms): 41 to 136 s each on one H100.", "PBEsol stresses of the perfect crystal, for its lattice, in the DFT code (1 atoms): 5 s on 16 vCPUs (AMD EPYC).", "PBEsol single point, with a search for lower electronic states, in the DFT code, 8 runs (107 to 187 atoms): 24 to 58 s each on one H100.", "RPBE stresses of the perfect crystal, for its lattice, in the DFT code (1 atoms): 5 s on 16 vCPUs (AMD EPYC).", "RPBE single point, with a search for lower electronic states, in the DFT code, 8 runs (107 to 187 atoms): 23 to 55 s each on one H100.", "r²SCAN single point, with a search for lower electronic states, in the DFT code, 2 runs (108 to 187 atoms): 49 to 92 s each on one H200.", "PBEsol single point, with a search for lower electronic states, in the DFT code, 2 runs (108 to 187 atoms): 20 to 44 s each on one H200.", "RPBE single point, with a search for lower electronic states, in the DFT code, 2 runs (108 to 187 atoms): 27 to 47 s each on one H200.", "r²SCAN relaxations of forms, paths and saddles in the DFT code, 6 runs (107 to 108 atoms): 341 to 806 s each on 8 vCPUs (AMD EPYC, AMD EPYC 9755, Intel Xeon)."]}